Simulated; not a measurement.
{"step": "RhCp(CO)2* → Rh(CO)2* + (Cp)*", "covered_by": "O*, 8 in the cell, or 5.1 a nm²", "abbreviations": {"Cp": "cyclopentadienyl, C5H5"}, "face": "Rh(111)", "about": "Part of a network of reactions for the thermal atomic layer deposition of Rh on itself. The slab was cut from the crystal at rev-vdW-DF2's lattice (a = 3.811 Å), and is 6.6 Å thick, with its lowest 50% of atoms held. In rev-vdW-DF2's tests of this slab with Cl, CO and an adatom, a finer k-mesh than the energies' moved an energy of adsorption by up to 0.01 eV (0.6%), a wider cell (where the site was the same) by 0.04 eV (2.1%), and more held layers by 0.06 eV (3.0%), where the percentages are of those energies' mean size. The clean slab has no moment in rev-vdW-DF2, but r²SCAN+rVV10 has a magnetic state that is 3 meV an atom lower, which isn't used.", "method": "Plane-wave PAW DFT in our DFT code. rev-vdW-DF2 made the structures and vibrations, from starts that learned potentials proposed, and r²SCAN+rVV10, optB88-vdW and RPBE are single points on those structures. optB88-vdW is close kin to rev-vdW-DF2, so their agreement shows little. RPBE has no dispersion, so it binds large fragments too weakly, to the slab and to each other. A star marks what is adsorbed. Energies are electronic, with no zero-point energy unless they say so. PET-MAD ran with D3 dispersion. The slab is Rh100, with its lowest 50 atoms held, in a cell of 1.57 nm² by 25 Å, with a dipole correction. Its k-mesh is 2×2 shifted for structures and 3×3 for energies, which are extrapolated from a Gaussian smearing of 0.2 eV. Each energy had a search for lower electronic states. rev-vdW-DF2's also tested for a magnet, and the other methods have spin only where it found one. In a bond or a structure the slab's atoms are marked (s) and the layer's (l), and z is from the slab's highest atom under the layer alone. Atoms count as bonded within 1.22 times the sum of their covalent radii plus 0.1 Å, and hollows of different stacking aren't told apart. Wavenumbers are with the slab held still, so by the reduced mass the stretch of a bond to one of its atoms is too low, by up to about half where that atom is much the lighter. The layer is held still too, so the stretch of a heavy atom's bond to one of its light atoms can be several times too low. The layer's copies are spectators, and whatever the equation names is added to them. Every structure has that same count, which stay whole on the slab but are arranged anew, and its energy is taken against the layer alone, as its own search arranged it, which needn't be the lowest way. What is added can squeeze the spectators into the rest of a small cell, which can cost more than on a wide face at this coverage. Only a metal atom that is added, bare or in a complex, may bond to spectators, and not if one of its ligands is their like. Any other bond to one counts as another species, and so as another step. Whether such a layer would form, or last at a process's temperature, isn't tested here. Each reactant and product is at its lowest found, in a cell of its own with the whole layer. But RhCp(CO)2* was sought by landing the free molecule, so a lower form may lie behind a barrier. A path may pass through such a form, and the values still count from the given one.", "the_layer_alone_in_rev-vdW-DF2": {"copies_by_their_bonds": {"O to 3 Rh": 8}}, "search": "The learned potential PET-MAD began 64 scans, tried tops in 96 further arrangements of the spectators, and refined the lowest. DFT tried 2 of its lowest paths, and a lower one may exist. Moves between sites, of the spectators too, are taken to be faster than the step.", "known_errors": ["Against 15 barriers of small molecules on Ru, Rh, Ir and NiAl, derived from measurements (three are those of functionals that match molecular beams, one of them RPBE), the mean absolute error was 0.41 eV (46% of the mean size) in rev-vdW-DF2, 0.50 (55%) in r²SCAN+rVV10, 0.35 (39%) in optB88-vdW and 0.16 (18%) in RPBE. On average rev-vdW-DF2 put the 7 from the gas 0.56 eV (77%) too low, the 5 splittings on the surface 0.29 eV (31%) too low and the 3 recombinations 0.28 eV (22%) too high. In rev-vdW-DF2, 29 differences between them of over 0.2 eV (0.87 on average) were 58% off, and 86% had the right sign. So rev-vdW-DF2 missed our pass mark (0.2 eV and 25%, with differences under 50% off and 85% right in sign). RPBE met it. Trends between faces are barely tested. No measured case had a halogen, a precursor or a large ligand, or was on Mo or a silicide.", "In all 26 whole reactions that were checked against tabulated enthalpies (of metal halides, carbonyls and RuO₄), all four methods put the way from the gaseous precursor to the film too far uphill, by a mean 1.6 to 1.9 eV a molecule (47% to 57% of the mean size). Their spread doesn't show this error, and how it's shared among the steps is unknown.", "That check is of clean faces. Among spectators only two values were checked, water's binding among O on Ru and CO's barrier to burning among O on Rh (with 0.44 of a layer, against the measured 0.5), and the mean absolute error was 0.18 eV (20% of the mean size) in rev-vdW-DF2, 0.33 (37%) in r²SCAN+rVV10, 0.18 (21%) in optB88-vdW and 0.27 (30%) in RPBE. These are too few for a pass.", "A lower arrangement may exist. A fragment that is no step's reactant has seldom had such a start.", "Of 161 random states and tops on covered faces, a search twice as long from another seed found one lower by over 0.1 eV for 29 (18%), by 1.12 eV at most, and only a higher one for 25. It found one for 1 of the 2 that had none.", "In 14 random cases with no spin in the narrower cells, VASP's r²SCAN+rVV10 gave the saddles' heights over their two ends within 0.008 eV of this program's on average (1.0% of their mean size), and 0.04 eV at worst."], "outcome": "The top is a saddle that was converged on DFT's forces, with a negative curvature along its mode. DFT relaxations from its two sides gave the structures before and after it. Those could stop at 0.05 eV/Å, so either may be a shelf and no true minimum. It's the highest point of a path of several stages, not all of which DFT followed.", "top_above_the_reactants_eV": {"covered": {"rev-vdW-DF2": 1.39, "r²SCAN+rVV10": 1.47, "optB88-vdW": 1.41, "RPBE": 1.62, "range": "0.23 eV, 16% of their mean size (0.08 eV without RPBE)"}, "clean": {"rev-vdW-DF2": 0.44, "r²SCAN+rVV10": 0.42, "optB88-vdW": 0.44, "RPBE": 0.63}}, "top_above_the_free_molecule_eV": {"covered": {"rev-vdW-DF2": -1.35, "r²SCAN+rVV10": -1.75, "optB88-vdW": -1.36, "RPBE": 0.86, "range": "2.61 eV, 196% of their mean size (0.40 eV without RPBE)", "signs": "differ, but only by RPBE's"}, "clean": {"rev-vdW-DF2": -2.74, "r²SCAN+rVV10": -3.22, "optB88-vdW": -2.74, "RPBE": -0.79}}, "entrance": "PET-MAD pressed the molecule through the layer onto the slab and lifted it off in several ways, and DFT relaxed only the highest point of the lowest one or two, with the height of its centre held and springs that keep its bonds from stretching far, which can raise it. A point whose layer then moved by over 0.8 Å is passed over, so the easiest way in may be lower. It lay 2.9 Å from the slab, and at -0.61 eV against the free molecule in rev-vdW-DF2. So no clear barrier over the gas was seen, but the potential may hide one further in.", "rates": {"about": "By transition-state theory, at kT/h over the highest in free energy of the top and the two sides, with no tunnelling, diffusion or count of equivalent paths. Where two fragments meet, a constant is per site, and is to be multiplied by both coverages. The adsorbate's atoms vibrate harmonically on a rigid slab, with imaginary modes and those under 50 cm⁻¹ raised to that, which understates the entropy of what is loosely bound. They leave out the layer's own vibrations and the entropy of its arrangements. The products apart have no energy here, so no rise to them is counted.", "°C": [200, 300, 400], "forward": {"rev-vdW-DF2_zero_point_change_to_the_top_eV": -0.09, "rev-vdW-DF2_prefactor_over_the_top_at_300_°C_per_s": "2.1e+13", "log10_rate_constant_per_s": {"rev-vdW-DF2": [-0.5, 1.9, 3.7], "r²SCAN+rVV10": [-1.4, 1.2, 3.1], "optB88-vdW": [-0.8, 1.7, 3.5], "RPBE": [-3.0, -0.1, 1.9], "range": [2.5, 2.0, 1.8], "range_without_RPBE": [0.9, 0.7, 0.6]}}, "from_the_gas": {"about": "Of an ideal gas that is trapped at every collision, and then either leaves or takes this step, on 15 sites a nm². It assumes a free way to where the path begins, which may be a ready hole in the layer, so the real chance may be orders of magnitude lower.", "collisions_per_site_and_s_at_10_Pa": [5400.0, 4900.0, 4500.0], "log10_chance_per_collision_if_the_way_in_is_free": {"rev-vdW-DF2": [0.0, 0.0, 0.0], "r²SCAN+rVV10": [0.0, 0.0, 0.0], "optB88-vdW": [0.0, 0.0, 0.0], "RPBE": [-14.2, -12.6, -11.4], "range": [14.2, 12.6, 11.4], "range_without_RPBE": [0.0, 0.0, 0.0]}}}, "in_rev-vdW-DF2": {"apart": {"RhCp(CO)2*": "Rh to 3 Rh; C to 1 Rh (×2)"}, "along_the_path": {"before": {"eV_against_the_top_on_the_structures_mesh": -0.16, "parting_Rh1–C4_Å": 2.13, "bonded": "Rh to 4 Rh; C to 1 Rh (×4)"}, "top": {"eV_against_the_top_on_the_structures_mesh": 0.0, "parting_Rh1–C4_Å": 2.29, "bonded": "Rh to 4 Rh; C to 1 Rh (×4)"}, "after": {"eV_against_the_top_on_the_structures_mesh": -0.48, "parting_Rh1–C4_Å": 2.95, "bonded": "Rh to 3 Rh; C to 1 Rh (×5)"}}, "at_the_top": {"bonds_to_the_slab_Å": {"Rh1–Rh(s)": [2.5, 2.61, 2.9, 3.03], "C2–Rh(s)": [2.19], "C6–Rh(s)": [2.16], "C8–Rh(s)": [2.33], "C10–Rh(s)": [2.15]}, "own_bonds_Å": {"Rh1–C4": 2.29, "C2–C4": 1.46, "C4–C6": 1.49, "C6–C8": 1.47, "C2–C10": 1.48, "C8–C10": 1.44, "Rh1–C12": 1.91, "C12–O13": 1.15, "Rh1–C14": 1.89, "C14–O15": 1.15}, "bader_charge_e": 0.1, "bader_charges_e": {"Rh1": 0.36, "C2": -0.08, "C4": -0.1, "C6": -0.08, "C8": -0.09, "C10": -0.09, "C12": 0.97, "O13": -1.09, "C14": 0.97, "O15": -1.09}, "work_function_eV": {"the_layer_alone": 6.08, "with_it": 5.4}, "wavenumbers_cm-1": "155i 35 47 51 62 68 86 119 166 174 287 324 334 346 365 392 422 430 456 468 567 696 743 765 791 831 900 907 921 960 974 1013 1034 1196 1232 1272 1294 1346 1978 2016 2959 3056 3065 3081 3099", "to_the_nearest_spectators_Å": ["H3–O(l) 2.32", "H9–O(l) 2.71", "H11–O(l) 3.25"], "structure_Å": "Rh1 0.00 0.00 2.00; C2 -2.66 1.66 2.20; H3 -2.16 2.54 2.61; C4 -2.21 0.31 2.53; H5 -1.80 0.18 3.55; C6 -3.32 -0.60 2.15; H7 -3.39 -1.60 2.61; C8 -4.52 0.24 2.08; H9 -5.51 -0.12 2.38; C10 -4.13 1.63 2.09; H11 -4.76 2.43 2.48; C12 0.85 1.27 3.14; O13 1.41 2.02 3.81; C14 0.23 -1.60 2.98; O15 0.46 -2.59 3.53; Rh(s) -0.72 -1.03 -0.15; Rh(s) -1.99 1.33 0.14; Rh(s) 1.95 -0.92 0.06; Rh(s) 0.67 1.41 -0.09; Rh(s) -3.35 -0.97 0.02; Rh(s) -4.73 1.35 0.05; O(l) -2.00 4.39 1.21; O(l) -6.09 -2.51 1.23; O(l) -6.10 5.15 1.31"}}, "notes": ["On the clean face, the reactants are still whole on both sides of the saddle, so it only changes how they're bound. "], "doubts": ["Some of these results are doubtful; see the notes after them."], "notes_on_the_results": {"doubts": ["On PET-MAD 7 of 64 starts of RhCp(CO)2* on the clean face broke up, so it may split as it lands. Its state is only the lowest that stayed whole."]}, "run_times": ["a search for a fragment's layers with the learned potential PET-MAD (133 atoms): 1,316 s on 16 vCPUs (AMD EPYC).", "anneals by molecular dynamics, and relaxations with a learned potential, and not DFT (108 atoms): 112 s on one shared H100.", "relaxations with a learned potential, and not DFT (108 atoms): 1 s on one shared H100.", "rev-vdW-DF2 relaxation of a slab in our DFT code, 4 runs (108 atoms): 73 to 109 s each on 16 vCPUs (AMD EPYC).", "rev-vdW-DF2 single point on a slab in our DFT code, with a search for lower electronic states, 4 runs (108 to 123 atoms): 47 to 1,441 s each on 16 vCPUs (AMD EPYC).", "a search for a fragment's poses with the learned potential PET-MAD (115 atoms): 945 s on 16 vCPUs (AMD EPYC).", "a search for a step's saddles with the learned potential PET-MAD, 2 runs (115 to 123 atoms): 5,170 to 9,178 s each on 16 vCPUs (AMD EPYC).", "a search for a fragment's poses among spectators with the learned potential PET-MAD (123 atoms): 1,003 s on 16 vCPUs (AMD EPYC).", "rev-vdW-DF2 search for a saddle and its ends in our DFT code, with the learned potential PET-MAD choosing the steps (123 atoms): 8,592 s on 16 vCPUs (AMD EPYC).", "r²SCAN+rVV10 single point on a slab in our DFT code, with a search for lower electronic states, 2 runs (108 to 123 atoms): 278 to 582 s each on 16 vCPUs (AMD EPYC).", "optB88-vdW single point on a slab in our DFT code, with a search for lower electronic states, 2 runs (108 to 123 atoms): 90 to 233 s each on 16 vCPUs (AMD EPYC, Intel Xeon).", "RPBE single point on a slab in our DFT code, with a search for lower electronic states, 2 runs (108 to 123 atoms): 76 to 148 s each on 16 vCPUs (AMD EPYC).", "rev-vdW-DF2 force constants of an adsorbate by finite differences in our DFT code, 3 runs (123 atoms): 1,453 to 1,744 s each on 16 vCPUs (AMD EPYC)."]}